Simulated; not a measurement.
{"formula": "Sc3MgFe8", "space_group": "R3m", "property": "magnetocrystalline anisotropy and orbital moments", "method": {"name": "r²SCAN with spin–orbit coupling, in the projected form, by second variation, summed by tetrahedra, without the spins' canting", "program": "dft", "known_error": "On 20 ferromagnetic metals in our tests, given their measured structures and orders, it had the measured easy direction for 16 and the anisotropy constant within a factor of two for 10, but another order can reverse its sign. r²SCAN has no unique form for spins that can tilt. On 60 random magnets with small cells, in the DFT code but with smearing, older PAW data and coarser k-meshes, the spin–orbit part in its multicollinear form, which we trust less, differed from the projected form's by a median of 21%, and had the other sign for 6."}, "notes": ["The anisotropy is for 0 K, and includes the dipolar energy. We haven't tested the orbital moments against measurements.", "An element's sites are numbered as they come in the structure.", "The remaining notes are on the crystal's structure and ground state.", "r²SCAN puts the magnetic metals Cr, Fe and Co too low in energy beside many of their compounds, so one that has been made can seem unstable, most of all where that element is among its competing phases.", "r²SCAN can give a metal moments that are too large, or that the real one lacks, and can choose the wrong order."], "values": {"anisotropy_constant_MJ_per_m3": -0.067, "anisotropy_energy_meV_per_magnetic_atom": -0.0092, "easy_plane_at_right_angles_to": "c", "direction_is_clear_of_the_k_point_error": true, "field_that_turns_it_out_of_the_plane_T": 0.16, "spin_magnetisation_T": 1.05, "orbital_moments_μB": {"spins along c": {"Sc1": -0.003, "Sc2": -0.004, "Sc3": -0.001, "Fe1": 0.046, "Fe2": 0.036, "Fe3": 0.045, "Fe4": 0.044}, "spins along a": {"Sc1": 0.0, "Sc2": -0.003, "Sc3": -0.003, "Fe1": 0.046, "Fe2": 0.045, "Fe3": 0.042, "Fe4": 0.046}}}, "structure": {"cell": {"a": 4.986, "c": 24.427}, "sites": [["Sc", "3a", 0, 0, 0], ["Sc", "3a", 0, 0, 0.1255], ["Sc", "3a", 0, 0, 0.5014], ["Mg", "3a", 0, 0, 0.626], ["Fe", "3a", 0, 0, 0.314], ["Fe", "3a", 0, 0, 0.813], ["Fe", "9b", 0.1656, 0.8344, 0.3964], ["Fe", "9b", 0.1666, 0.8334, 0.8962]], "relaxed_in": "r²SCAN", "starting_structure": "a guess, made by putting other elements into a known structure and scaling its cell"}, "ground_state": {"method": "r²SCAN", "program": "dft", "energy_above_hull_meV_per_atom": 39, "magnetic_order": "ferrimagnetic"}, "notes_on_the_results": {"notes": ["Spin–orbit coupling is added to the collinear state by second variation. In r²SCAN the spin moments within atomic spheres are Sc1 −0.62, Sc2 −0.71, Sc3 −0.65, Mg −0.19, Fe1 2.55, Fe2 2.55, Fe3 2.54, Fe4 2.60 μB. The magnetic atoms are taken to be those of Fe1, Fe2, Fe3 and Fe4.", "The spins lie in the plane at right angles to c. Along c they cost 0.0092 meV per magnetic atom more, so K = −0.067 MJ/m³, to within about 0.020 from the k-points and how they are summed.", "In meV per magnetic atom, the energy along a less that along c is made of −0.0081 from spin–orbit coupling in second variation with smearing, −0.0002 from removing the smearing and −0.0010 from the dipolar fields between the atoms (without a sample's shape). Half the change in each element's spin–orbit energy is Sc −0.0005, Mg +0.0000, Fe −0.0075. That splits what two elements cause together equally between them, and would add up to the first part if second order were exact.", "Orbital moments are means over a site's atoms, projected on orthogonalised (Löwdin) atomic orbitals, in second variation, and positive where parallel to the atom's spin.", "As a magnet it has no easy axis, and so no magnetic hardness.", "The dipolar part is summed over the spin density of the run without spin–orbit coupling. It leaves out each atom's field on itself, taking an atom to be all the points that lie nearest to it.", "In its projected form, r²SCAN sees the spin density only along the direction that is being tested, so a tilt of the spins away from that direction has no exchange field. Symmetry lets the spins cant when they lie along some of these directions. The projected form leaves out the energy of that canting, which can exceed the whole anisotropy, and reverse its sign.", "The finest k-mesh has 2,048 points. The directions' energies are summed on it by tetrahedra, which have no smearing but converge more slowly with the k-mesh. The density, the spin and orbital moments and the elements' shares have a Gaussian smearing of 0.1 eV. The PAW data and the cutoff, of 561 eV, are the defaults of the DFT code."]}, "run_times": {"this_property": ["r²SCAN single point (12 atoms, 256 k-points, spin-polarised): 45 s on 4 vCPUs (Intel Xeon).", "NumPy and SciPy, dipolar sum over the spin density: 7 s on 4 vCPUs (Intel Xeon).", "r²SCAN single point with force-theorem magnetic anisotropy, continued from the converged state (12 atoms, 256 k-points, 2,048-point k-mesh for the non-self-consistent bands, spin-polarised): 8.1 min on 4 vCPUs (Intel Xeon).", "Together these used 36 vCPU-minutes."]}}